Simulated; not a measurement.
{"formula": "Zr2CrAl3", "space_group": "P6_3/mmc", "property": "optical response and colour of a metal", "method": {"name": "r²SCAN", "program": "dft", "known_error": "In our tests on 21 metals, its reflectance near 633 nm missed the measured one by 4 percentage points in the median, but by 19 to 28 in copper, TiN and AuAl₂, and in an earlier test by 38 in VN."}, "notes": ["The spectrum is that of independent particles, without local fields or spin–orbit coupling. The free electrons' damping isn't calculated, but taken as 0.1 eV. The transitions between bands are smeared by 0.1 eV, and their lifetimes, which would smooth peaks and dips, are left out.", "A reflectance is a flat surface's at normal incidence, and the colour is that of its mirror reflection in daylight. They and ε are means over polarisations. The film is free-standing and has that mean ε, and the sunlight is AM1.5G. The sphere is far smaller than the wavelength, and a value for a range is a mean over photon energy.", "These are the figures of the magnetic order that is given, and can change much with that order. The plasma energy and colour can be far off if the moments are false.", "The lowest plasmon is taken as the first energy at which ε₁ rises through zero with an ε₂ under 2, or under 5 if that zero is sharp. The strongest peak of energy loss can lie far higher. Over 8 eV ε₁ often grazes zero, so the plasmon can be many eV wide, and another zero could have counted. Its energy hasn't been tested against measurement.", "The remaining notes are on the crystal's structure and ground state.", "r²SCAN puts the magnetic metals Cr, Fe and Co too low in energy beside many of their compounds, so one that has been made can seem unstable, most of all where that element is among its competing phases.", "r²SCAN can give a metal moments that are too large, or that the real one lacks, and can choose the wrong order."], "structure": {"cell": {"a": 5.343, "c": 8.597}, "sites": [["Zr", "4f", "1/3", "2/3", 0.0566], ["Cr", "2a", 0, 0, 0], ["Al", "6h", 0.8305, 0.661, 0.25]], "relaxed_in": "r²SCAN", "starting_structure": "a calculated one from the Alexandria database"}, "values": {"unscreened_plasma_energy_of_free_electrons_eV": 2.75, "least_unscreened_plasma_energy_over_polarisations_eV": 2.31, "polarisation_of_plasmon_and_onset": "along c", "lowest_plasmon_eV": 16.51, "interband_onset_eV": null, "reflectance_percent": {"450 nm": 50, "550 nm": 51, "633 nm": 57, "650 nm": 58}, "permittivity_at_633_nm": {"ε1": -0.16, "ε2": 24}, "interband_ε2": {"0.5 eV": 30, "0.75 eV": 29, "1 eV": 31, "1.25 eV": 27, "1.5 eV": 27, "2 eV": 23, "3 eV": 17, "5 eV": 8.3}, "plasmonic_quality_−ε1/ε2_at_633_nm": 0.01, "colour_CIELAB": {"L*": 77, "a*": 4, "b*": 2, "C*": 5}, "sunlight_absorbed_by_an_opaque_piece_percent": 46, "daylight_through_a_10_nm_film_percent": 23, "width_of_hyperbolic_range_eV": 0.0, "absorption_of_a_small_sphere_in_water_um2_per_um3": {"400 to 700 nm": 13, "700 to 1350 nm": 4.0}, "mean_interband_ε2_from_800_to_2500_nm": 29}, "ground_state": {"method": "r²SCAN", "program": "dft", "energy_above_hull_meV_per_atom": 9, "magnetic_order": "ferromagnetic"}, "notes_on_the_results": {"notes": ["The free electrons' plasma energy is 2.75 eV (2.3 across c and 3.5 along c). The plasmon is given for light polarised along c, where the crystal conducts best. That polarisation's ε₁ first rises through zero at 0.66 eV, but with an ε₂ of 30 that is too damped to count as a plasmon. The lowest zero that is sharp, or has little loss, is the plasmon at 16.51 eV.", "Up to 8 eV, the mean ε₂ of the transitions between bands has local peaks of 32 at 1.7 eV and 11 at 5.8 eV. For light polarised along c, the ε₂ of the transitions between bands is already over 1 at 0.3 eV, the lowest energy that is looked at, so no onset is given. A clear window, in which it stays under 1 just above the plasmon, is looked for only where the plasmon lies under 5 eV.", "At 633 nm, by axis, ε is −1.6 + 25i across c and 2.7 + 23i along c. Depending on the polarisation, it reflects 58% across c and 55% along c, a contrast of 4 points by the unrounded values.", "The absorption of a small sphere of it in water has no strong, clear peak between 0.5 and 5 eV, but rises to 48 μm² per μm³ by 5 eV. The sphere's plasmon needs ε₁ near −3.5 and a small ε₂.", "From 1.83 eV to 2.20 eV, ε₁ is negative for one polarisation and positive for another, and that is the widest of several such stretches. But to count as hyperbolic it has to be larger in size than ε₂ in both, and no such range is 0.05 eV wide. Within that stretch it comes nearest at 2.02 eV, where ε is −1.7 + 23i across c and 1.7 + 22i along c."]}, "run_times": {"this_property": ["r²SCAN single point with independent-particle optics (12 atoms, 864 k-points, 145 bands, k·p interpolation between the k-points, spin-polarised): 79 s on 16 vCPUs (AMD EPYC)."]}}